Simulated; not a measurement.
{"formula": "In3CrO6", "space_group": "R-3", "property": "a calculation that gave no result", "of": {"calculation": "magnetocrystalline anisotropy", "settings": {"functional": "r2SCAN", "self-consistent": false}}, "method": {"name": "magnetocrystalline anisotropy, for the crystal as relaxed in r²SCAN+U (U = 1 eV on Cr)", "program": "dft"}, "notes": ["The remaining notes are on the crystal's structure and ground state.", "In our tests on oxides, the gap in r²SCAN with a U missed measured ones by 0.5 eV on average, and was about as often too wide as too narrow.", "r²SCAN+U can choose the wrong magnetic order, or give one to a crystal that really has none."], "caution": "The crystal's structure or ground state is in some doubt; see the notes after the results.", "structure": {"cell": {"a": 8.954, "c": 10.575}, "sites": [["In", "18f", 0.0421, 0.2667, 0.2069], ["Cr", "3a", 0, 0, 0], ["Cr", "3b", 0, 0, 0.5], ["O", "18f", 0.0245, 0.2046, 0.4031], ["O", "18f", 0.0269, 0.185, 0.8823]], "relaxed_in": "r²SCAN+U (U = 1 eV on Cr)", "starting_structure": "a calculated one from the Alexandria database"}, "ground_state": {"method": "r²SCAN+U", "program": "dft", "energy_above_hull_meV_per_atom": 13, "magnetic_order": "ferrimagnetic", "kind_of_order_is_decided_in_this_method": false}, "notes_on_the_results": {"notes": ["The anisotropy is not settled, since the spins' response to spin–orbit coupling comes out unstable in second variation. Self-consistent runs, which don't need that response, weren't made. An unstable response may be the method's fault, or the calculated collinear order may be no minimum.", "The remaining notes are on the crystal's structure and ground state.", "The magnetic order is undecided, since the lowest states are too close to rank with confidence. Its opposed Cr moments are equal, as in an antiferromagnet, and it counts as ferrimagnetic only because no symmetry relates their sites."]}, "run_times": {"this_calculation": ["r²SCAN single point with force-theorem magnetic anisotropy, stopped by an error, 3 runs (20 atoms, 54 k-points, spin-polarised): 21 to 42 s each on 16 vCPUs (AMD EPYC), summing to 88 s.", "r²SCAN single point (20 atoms, 54 k-points, spin-polarised): 34 s on 4 vCPUs (AMD EPYC).", "pymatgen, Ewald sums of magnetic dipoles: 2 s on 4 vCPUs (AMD EPYC).", "Together these used 26 vCPU-minutes."]}}